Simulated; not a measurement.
{"formula": "Pb3(PO4)2", "space_group": "C2/c", "property": "band gap", "method": {"name": "HSE06, without phonons or spin–orbit coupling, but for the values that name the coupling", "program": "dft", "known_error": "In our tests on 56 compounds of Tl, Pb or Bi, HSE06 without spin–orbit coupling missed the measured gap by 0.5 eV on average, and was usually too wide."}, "notes": ["HSE06's band edges were sought on its k-mesh, at points where the ground state's bands lie at or near their edges, and where its own levels pointed to a narrower gap. So a place that symmetry doesn't fix is usually taken from those bands, and is only rough.", "The change that spin–orbit coupling makes to the gap is from HSE06 made self-consistent with it.", "In our tests on 16 gaps under 4 eV, HSE06 with the coupling was 0.2 eV narrower than measured on average, and it can be 1 eV narrower in an ionic crystal.", "Coordinates of k are in the reciprocal axes of the conventional cell."], "values": {"band_gap_eV": 4.83, "gap_type": "indirect", "valence_top_at": "zone-boundary point k = (0.5, 0.5, −0.5)", "conduction_bottom_at": "near k = (0.33, 0, 0.17)", "least_direct_gap_eV": 5.0, "least_direct_gap_at": "near k = (0, 0.41, 0.28)", "band_gap_with_spin_orbit_eV": 4.41, "least_direct_gap_with_spin_orbit_eV": 4.58}, "structure": {"cell": {"a": 13.748, "b": 5.689, "c": 9.337, "beta": 102.5}, "sites": [["Pb", "4e", 0, 0.2124, 0.25], ["Pb", "8f", 0.1839, 0.3089, 0.6498], ["P", "8f", 0.103, 0.2486, 0.9473], ["O", "8f", 0.011, 0.2288, 0.5814], ["O", "8f", 0.1351, 0.4699, 0.8713], ["O", "8f", 0.1447, 0.2767, 0.1148], ["O", "8f", 0.1465, 0.0289, 0.8876]], "relaxed_in": "r²SCAN+rVV10", "starting_structure": "a measured one from the Crystallography Open Database"}, "ground_state": {"method": "r²SCAN+rVV10", "program": "dft", "energy_above_hull_meV_per_atom": 0, "band_gap_eV": 4.04, "band_gap_with_spin_orbit_eV": 3.61, "magnetic_order": "none"}, "run_times": {"this_property": ["HSE06 single point with band energies, 2 runs (26 atoms): 30 s (16 k-points, bands at 11 k-points) and 35 s (15 k-points, bands at 5 k-points) on 16 vCPUs.", "HSE06+SOC single point with band energies (26 atoms, 15 k-points, bands at 5 k-points): 1.7 min on 32 vCPUs (AMD EPYC).", "Together these used 71 vCPU-minutes."]}}